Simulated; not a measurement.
{"formula": "ZnGaAlTe4", "space_group": "I-4", "property": "piezoelectric response", "method": {"name": "r²SCAN+rVV10, from the Berry phases and stresses of strained cells, the Born charges and the vibrations at Γ, at 0 K, with the response to a field in r²SCAN", "program": "dft", "known_error": "In our tests of r²SCAN on three crystals like wurtzite, d₃₃ was 2 to 20% from the measured one, and a soft crystal's coefficients, or those whose electrons' and atoms' parts largely cancel, can be much further off."}, "notes": ["The coefficients are the independent ones of one domain, in Voigt's notation, with x along a and y in the plane of a and b. e is for a held strain, and d for a free crystal. Both change sign in the inverted crystal.", "The values leave out spin–orbit coupling.", "The remaining notes are on the crystal's structure and ground state.", "The gap in r²SCAN+rVV10 is typically 20 to 30% too narrow, by our tests.", "With spin–orbit coupling a gap in r²SCAN+rVV10 is usually too narrow, so it needn't be nearer the real one than the gap without."], "caution": "Some of these results are doubtful; see the notes after them.", "structure": {"cell": {"a": 5.985, "c": 11.837}, "sites": [["Zn", "2a", 0, 0, 0], ["Ga", "2c", 0, 0.5, 0.25], ["Al", "2b", 0, 0, 0.5], ["Te", "8g", 0.2341, 0.263, 0.6328]], "relaxed_in": "r²SCAN+rVV10", "starting_structure": "a calculated one from the Open Quantum Materials Database"}, "values": {"largest_longitudinal_e_C_per_m2": 0.07, "largest_longitudinal_d_pC_per_N": 1.1, "largest_shear_d_pC_per_N": 2.2, "size_of_hydrostatic_d_pC_per_N": 0.0, "largest_longitudinal_g_mV_m_per_N": 11.8, "largest_thickness_coupling_k2_percent": 0.1, "largest_shear_thickness_coupling_k2_percent": 0.1, "largest_clamped_film_e31f_C_per_m2": 0.06, "largest_harvesting_figure_GPa": 0.04, "e_C_per_m2": {"e14": 0.05, "e15": 0.02, "e31": 0.01, "e36": 0.06}, "d_pC_per_N": {"d14": 1.6, "d15": 0.7, "d31": 0.4, "d36": 2.0}, "elastic_constants_GPa": {"C11": 55.1, "C12": 25.5, "C13": 29.0, "C33": 58.6, "C44": 31.3, "C66": 29.8, "C16": 0.4}}, "ground_state": {"method": "r²SCAN+rVV10", "program": "dft", "energy_above_hull_meV_per_atom": 1, "magnetic_order": "none"}, "notes_on_the_results": {"notes": ["The longitudinal e is largest in size along (x, y, z) = (0.67, 0.47, 0.58), at +0.07 C/m². Of that, −0.51 comes from the electrons with the atoms held, and +0.58 from the atoms' shifts.", "A plate's most nearly longitudinal thickness vibration has a coupling k² of up to 0.1%, with the plate's normal along (x, y, z) = (0.70, 0.45, 0.55). Along it, the static permittivity with the cell held is 10.5, and the stiffness against stretching is 77 GPa. A shear thickness vibration's k² is up to 0.1%, with the normal along (x, y, z) = (0.13, 0.71, 0.70). Its motion is along (x, y, z) = (0.99, −0.13, −0.10), with an e of 0.06 C/m² in size and a stiffness at zero field of 29.8 GPa. The static permittivity along that normal is 10.6.", "In a film that its substrate holds in the plane, the transverse coefficient e₃₁,f, which is the charge on its faces for a stretch in the plane, is up to 0.06 C/m² in size, with the film's normal along c. With that normal, e₃₁,f is −0.06 C/m² for a stretch along (x, y, z) = (−0.62, 0.78, 0.00), against +0.06 for one across that. Of the −0.06, +0.47 comes from the electrons with the atoms held, and −0.53 from the atoms' shifts, to which the vibration at 182 cm⁻¹ (45% Te, 41% Zn and 13% Ga, by kinetic energy) gives −0.32. The harvesting figure e₃₁,f²/ε is under 0.1 GPa.", "In size, the largest longitudinal d is 1.1 pC/N, along (x, y, z) = (0.68, 0.45, 0.58). The largest voltage coefficient g of a plate with electrodes on its faces, which is d over the free crystal's permittivity, both along its normal, is 11.8 mV m/N, along (x, y, z) = (0.69, 0.45, 0.57). The largest shear coefficient of any cut is 2.2 pC/N in size, with the field along c, and the shear in the plane normal to the field. The crystal isn't polar, so an equal pressure on all sides gives no polarisation.", "No total e here reaches 0.1 C/m², and two programs' values can differ by 0.02 C/m², so e and the figures that follow from it are rough."]}, "run_times": {"this_property": ["r²SCAN+rVV10 finite-difference Γ-point phonons with their ground state (7 atoms, 75 k-points): 46 s on 16 vCPUs (Intel Xeon).", "r²SCAN DFPT permittivity and Born charges with their ground state (7 atoms, 75 k-points, 7×7×7 k-mesh for the density and further k-points of its own for the field's response): 31 s on 16 vCPUs (AMD EPYC).", "r²SCAN+rVV10 single point with Berry-phase polarisation, 5 runs (7 atoms, 5×5×5 k-mesh): 16 to 33 s each on 4 vCPUs (AMD EPYC), summing to 2.0 min.", "Together these used 29 vCPU-minutes."]}}